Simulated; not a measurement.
{"formula": "EuCl2F", "space_group": "C2/c", "property": "Mössbauer parameters", "of": {"nucleus": "151Eu"}, "method": {"name": "r²SCAN", "program": "dft", "known_error": "In our tests its isomer shifts missed 26 measured ones by 1.3 mm/s on average, of a range of 14."}, "notes": ["The parameters are for atoms at rest. Velocities are for the γ ray of 21.54 keV. The coupling is eQVzz, for the ground level's tabulated quadrupole moment Q of +903 mb (Stone, IAEA, INDC(NDS)-0833, 2021).", "The isomer shift is against EuF₃, from the density at the nucleus by a straight line that is fitted to the measured shifts of 26 sites. It spreads the shifts of Eu(II) about half as widely again as they are measured. For Eu(III) it has held only in oxides and a fluoride. Beside Cl and Br, r²SCAN left that ion partly divalent, and its shift 4 mm/s too low. We haven't compared this nucleus's calculated couplings with measured ones.", "Spin–orbit coupling is left out, which can move the gradients at and beside Eu. In our tests it moved some heavy elements' by next to nothing, and Bi's in Bi₂Se₃ by over half.", "The gradients are those of the magnetic state, whose order, uneven filling of the orbitals or slight distortion can give a site a gradient or an asymmetry that the structure's symmetry forbids.", "The remaining notes are on the crystal's structure and ground state.", "r²SCAN puts Eu's filled 4f levels too high, which narrows the gap of a compound of divalent Eu or closes it, and its volume can be 5% too small. It also binds trivalent Eu too weakly, by about 0.6 eV for each Eu atom beyond its usual error, in our test against measurement.", "Beside the open 4f shell of trivalent Ce, Eu or Yb, the gap in r²SCAN usually opens at the 4f levels, and was 4 to 8 times too narrow in our tests on five oxides.", "r²SCAN can choose the wrong magnetic order, or give one to a crystal that really has none."], "caution": "The crystal's structure or ground state is in some doubt; see the notes after the results.", "values": {"sites": {"Eu": {"isomer_shift_mm_per_s": -0.4, "quadrupole_coupling_mm_per_s": null}}}, "structure": {"cell": {"a": 9.138, "b": 5.915, "c": 6.905, "beta": 110.25}, "sites": [["Eu", "4e", 0, 0.2356, 0.25], ["Cl", "8f", 0.1901, 0.4798, 0.6015], ["F", "4a", 0, 0, 0]], "relaxed_in": "r²SCAN", "starting_structure": "a calculated one, made by putting other elements into a structure from the Materials Project or the Crystallography Open Database and relaxing it with the learned potential PET-OMat"}, "ground_state": {"method": "r²SCAN", "program": "dft", "energy_above_hull_meV_per_atom": 31, "magnetic_order": "ferromagnetic", "kind_of_order_is_decided_in_this_method": false}, "notes_on_the_results": {"notes": ["At Eu the calculation gives a quadrupole coupling eQVzz of −18.09 mm/s, from Vzz = −14.4 along c and η = 0.89, with Vzz in 10²¹ V/m².", "No quadrupole coupling is given as a value, since the f shell isn't half full, and this calculation can't be relied on for which of its orbitals are filled.", "No hyperfine field is given, since in our tests at Eu and Gd its contact part was 3 to 8 times the whole measured field.", "The remaining notes are on the crystal's structure and ground state.", "Its Eu has a moment of about 6 μB, which marks it as trivalent, or nearly so. The real trivalent ion has no moment in its ground state, since its orbital moment, which is left out here, cancels its spin. r²SCAN also puts its one empty majority-spin 4f level at or just above the Fermi level, which closes any real gap or makes it far too narrow.", "The magnetic order is undecided, since the lowest states are too close to rank with confidence."]}, "run_times": {"this_property": ["r²SCAN single point with electric field gradients, 2 runs (8 atoms, spin-polarised): 3.2 min (1,152 k-points) and 5.8 min (2,475 k-points) on 16 vCPUs (Intel Xeon)."]}}